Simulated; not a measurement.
{"molecule": "AsMe2(OtBu)", "what": "The cross section and rate for the ionisation of (tert-butoxy)dimethylarsine by electrons, with its polarisability, in the gas", "formula": "C6H15AsO", "ligands": {"Me": "methyl", "OtBu": "tert-butoxo"}, "about": "Each species is calculated as one molecule in vacuum, in its lowest form found. Molecules are chosen to fill series, and some have never been made.", "series": ["The ions of MMe2(OtBu), in the gas", "The ions of As(OtBu)X2, in the gas", "The ions of AsMe2X, in the gas"], "method": {"structure": "The lowest form found of the neutral, a singlet, from starts that the learned potential OrbMol-v2 proposed. It was relaxed in ωB97X-D3(BJ), in PySCF.", "cross_section": "The binary-encounter-Bethe (BEB) model of Kim and Rudd (Phys. Rev. A 50, 3954), a formula with no fitted constant, on the binding and kinetic energies of Hartree–Fock orbitals from PySCF 2.15.1. Those are in def2-TZVP. The level with the largest share (94%) of the orbital that ωB97X-D3(BJ)'s ion lacks is moved to ωB97M-V's vertical ionisation energy, as is any that lies above that, and the others keep Hartree–Fock's energies, which are often too deep. The rates depend strongly on those levels, so they're rougher than the peak. It's the total over all the ions that a collision gives, but leaves out excitation followed by autoionisation. Orbitals of like energies are listed together. Atoms beyond Ne have that basis uncontracted, and SBKJC core potentials, after Huo and Kim (Chem. Phys. Lett. 319, 576). Ionisation from those cores is left out.", "on_G₀W₀'s_levels": "The same sum, on ωB97X-D3(BJ)'s orbitals in that basis, with their binding energies from PySCF's G₀W₀ (density-fitted, by analytic continuation), and with no level moved. Each estimates a band of the photoelectron spectrum, without spin–orbit coupling, though beyond about 20 eV a real band often breaks up into satellites. Levels that DFT puts deeper than 40 eV only keep DFT's energies, and are marked so. A level's make-up is Löwdin's, in the free atoms' orbitals.", "dipole_and_polarisability": "ωB97M-V without its VV10 term, in PySCF, with all electrons in x2c-TZVPPall and diffuse functions. The polarisability is the electronic part alone, from the dipole in small static fields."}, "checks_against_measurements": ["On 13 measured peak cross sections of main-group molecules (etchants, CO2 and halides of Si, Ga, Ge and Sn), BEB on Hartree–Fock's levels is off by a mean of 1.54 Å² (20.6%), and it misses the limits that were set beforehand (20% in values, 50% in their differences, and 85% of those with the right sign). Its mean signed error is -9.8%, and its largest is 3.71 Å². Its differences between related molecules are 38% off, and 10 of the 11 that are clearly not zero have the right sign. On those 13, BEB on G₀W₀'s levels is off by 22.7%, and misses the limits too. On 7 more (alcohols, oxides of nitrogen and C2H2), which are too few to judge, the two are off by 12.5% and 20.6%, or 16.1% and 19.5% with a rough value for SiMe4.", "The rates, and the cross sections away from the peak, aren't checked.", "On 240 measured photoelectron bands up to 20 eV, of 50 small closed-shell molecules with no metal (matched in order), G₀W₀ is off by a mean of 0.24 eV (1.6%) and at most 1.0 eV, which passes the limit of 3% that was set beforehand. On 58 measured first bands of closed shells, many with heavy atoms, G₀W₀ is off by a mean of 0.15 eV (1.3%) and at most 0.5 eV, which passes the limit of 3% that was set beforehand. Radicals' aren't checked.", "On 16 measured polarisabilities (of hydrides, halides, three metallocenes and OsO4), ωB97M-V is off by a mean of 0.31 Å³ (3.6%), which passes the limit of 6% that was set beforehand, as do its trends. It had no case like this one, so this counts as unchecked."], "vertical_ionisation_energy_eV": {"ωB97M-V": 8.5, "PBE0-D3(BJ)": 8.33, "r²SCAN-D4": 8.23, "B2GP-PLYP-D3(BJ)": 8.46, "CCSD(T)": 8.59}, "Hartree–Fock_orbitals_[binding_eV,kinetic_eV,electrons]": [[9.1, 25.6, 2, "moved to the ionisation energy"], [11.0, 45.4, 2], [12.1, 40.9, 2], [12.3, 33.5, 2], [13.6, 37.8, 6], [13.9, 28.7, 2], [14.8, 27.7, 6], [15.4, 26.5, 4], [15.6, 24.7, 2], [16.5, 27.6, 2], [16.9, 31.3, 4], [19.1, 32.6, 2], [21.1, 35.5, 2], [25.3, 34.3, 6], [26.6, 29.8, 2], [28.8, 38.8, 2], [36.1, 65.5, 2], [305.5, 435.9, 12], [558.7, 794.5, 2]], "BEB_cross_section_Å²": {"10 eV": 0.34, "12 eV": 0.868, "15 eV": 2.43, "20 eV": 7.07, "30 eV": 14.1, "50 eV": 20.0, "70 eV": 21.4, "100 eV": 20.8, "200 eV": 16.5, "500 eV": 9.66, "1000 eV": 5.85}, "its_peak": {"eV": 75, "Å²": 21.4}, "BEB_rate_coefficient_for_Maxwellian_electrons_m³_per_s": {"kT = 2 eV": {"value": 5.3e-16, "with_the_methods'_highest_and_lowest_ionisation_energies": [5.1e-16, 6.1e-16]}, "kT = 3 eV": {"value": 4e-15, "with_the_methods'_highest_and_lowest_ionisation_energies": [3.9e-15, 4.3e-15]}, "kT = 5 eV": {"value": 2.6e-14, "with_the_methods'_highest_and_lowest_ionisation_energies": [2.6e-14, 2.7e-14]}, "kT = 10 eV": {"value": 1.4e-13, "with_the_methods'_highest_and_lowest_ionisation_energies": [1.4e-13, 1.4e-13]}}, "on_G₀W₀'s_levels": {"G₀W₀_levels_[binding_eV,kinetic_eV,electrons,make-up]": [[8.7, 30.3, 2, "46% As 4p"], [9.7, 53.3, 2, "55% O 2p, 30% C 2p"], [11.0, 41.9, 2, "47% C 2p, 25% O 2p"], [11.5, 31.5, 2, "63% C 2p"], [12.5, 37.5, 4, "48% C 2p, 27% H 1s"], [12.8, 39.0, 2, "45% C 2p, 26% H 1s"], [13.1, 29.3, 2, "56% C 2p, 41% H 1s"], [13.9, 28.1, 6, "58% C 2p, 35% H 1s"], [14.3, 26.8, 2, "56% C 2p, 32% H 1s"], [14.6, 25.6, 4, "58% C 2p, 34% H 1s"], [15.3, 29.1, 4, "62% C 2p, 22% H 1s"], [15.7, 30.5, 2, "52% C 2p, 20% H 1s"], [17.3, 34.8, 2, "37% C 2p"], [19.0, 34.7, 2, "22% O 2p, 20% C 2p"], [22.3, 35.1, 6, "49% C 2s, 34% H 1s"], [23.2, 31.2, 2, "44% C 2s, 28% H 1s"], [24.8, 38.8, 2, "52% C 2s"], [30.2, 64.4, 2, "59% O 2s"], [279.5, 435.5, 12, "99% C 1s", "DFT's"], [522.3, 793.8, 2, "100% O 1s", "DFT's"]], "BEB_cross_section_Å²": {"10 eV": 0.285, "12 eV": 1.01, "15 eV": 3.3, "20 eV": 8.83, "30 eV": 16.7, "50 eV": 23.0, "70 eV": 24.2, "100 eV": 23.4, "200 eV": 18.3, "500 eV": 10.7, "1000 eV": 6.43}, "its_peak": {"eV": 72, "Å²": 24.2}, "BEB_rate_coefficient_for_Maxwellian_electrons_m³_per_s": {"kT = 2 eV": 6.2e-16, "kT = 3 eV": 4.9e-15, "kT = 5 eV": 3.2e-14, "kT = 10 eV": 1.7e-13}, "agreement": "Its first level, at 8.70 eV, is 2% above ωB97M-V's vertical ionisation energy. Its peak is 13% above that on Hartree–Fock's levels, and its rate at kT = 3 eV is 23% above theirs."}, "in_ωB97M-V": {"dipole_moment_D": 0.55, "mean_polarisability_Å³": 16.9}, "atoms_in_ωB97X-D3(BJ)_Å": "As 0.000 0.000 0.000; C -1.553 -0.252 1.142; H -2.167 -1.078 0.751; H -2.148 0.673 1.168; H -1.225 -0.503 2.160; C -0.972 0.631 -1.569; H -1.629 1.466 -1.287; H -0.261 0.968 -2.336; H -1.575 -0.192 -1.984; C 2.374 2.056 -0.677; C 1.763 2.058 0.728; C 2.566 1.159 1.673; C 1.699 3.484 1.277; O 0.394 1.625 0.674; H 3.400 2.457 -0.659; H 2.421 1.033 -1.085; H 1.768 2.677 -1.355; H 2.613 0.127 1.290; H 2.093 1.141 2.667; H 3.598 1.529 1.783; H 2.708 3.918 1.363; H 1.097 4.120 0.609; H 1.228 3.485 2.271", "run_times": ["ωB97X-D3(BJ) relaxations of a neutral species, with its vibrations, and its single points in four functionals and with spin–orbit coupling, and its ions at that structure, its Hartree–Fock orbitals and its dipole in small fields, in PySCF (23 atoms): 971 s on 8 vCPUs (Intel Xeon).", "ωB97X-D3(BJ) single points of a neutral and its cation, with the neutral's Hartree–Fock orbitals and G0W0 levels, in PySCF (23 atoms): 201 s on 8 vCPUs (AMD EPYC)."]}